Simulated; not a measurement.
{"formula": "CaLa2GaO", "space_group": "P4/mmm", "property": "relaxed structure and formation energy", "method": {"name": "r²SCAN", "program": "dft", "known_error": "On compounds other than oxides and halides in our tests, it missed measured formation enthalpies by 0.06 eV per atom and volumes by 1.6% on average. Its competing phases and elements may have used any of our builds. Put on one zero, their energies agreed within 0.13 meV per atom in nine of ten, but about one magnetic run in fifty ended in another state."}, "notes": ["A learned potential took the relaxation's first steps, and DFT finished it. No distortion of lower symmetry was looked for, except any that an order of spins or orbitals brings, so the crystal may be unstable against one.", "The hull is built from a list of measured and predicted phases of these elements, in the same method. Most of those were relaxed by a learned potential and then loosely by DFT, which in a few left the potential's cell as it was.", "The states at the Fermi level are averaged over about 0.1 eV.", "Our list of phases has no other structure of this formula, so none was compared."], "structure": {"cell": {"a": 5.03, "c": 4.755}, "sites": [["Ca", "1a", 0, 0, 0], ["La", "2e", 0, 0.5, 0.5], ["Ga", "1c", 0.5, 0.5, 0], ["O", "1b", 0, 0, 0.5]], "relaxed_in": "r²SCAN", "before_relaxation": {"source": "a calculated one from the Alexandria database", "space_group": "P4/mmm", "cell": {"a": 5.033, "c": 4.792}, "sites": [["Ca", "1a", 0, 0, 0], ["La", "2e", 0, 0.5, 0.5], ["Ga", "1c", 0.5, 0.5, 0], ["O", "1b", 0, 0, 0.5]]}}, "values": {"formation_energy_eV_per_atom": -1.513, "energy_above_hull_meV_per_atom": 74, "cohesive_energy_eV_per_atom": 4.64, "band_gap_eV": 0.0, "states_at_fermi_level_per_eV_per_atom": 0.47, "unenhanced_sommerfeld_coefficient_mJ_per_K2_per_mol_of_atoms": 1.11, "density_g_per_cm3": 5.57, "volume_Å3_per_atom": 24.07, "magnetic_order": "none", "dimensions_of_bonding": 3, "is_polar": false, "nearest_neighbours_Å": {"Ca–O": 2.38, "La–O": 2.52, "La–Ga": 3.46}, "neighbours": {"Ca": "2 O at 2.38 Å (180° apart), 8 La at 3.46 Å and 4 Ga at 3.56 Å", "La": "2 O at 2.52 Å (180° apart), 4 Ca at 3.46 Å, 4 Ga at 3.46 Å and 4 La at 3.56 Å", "Ga": "8 La at 3.46 Å and 4 Ca at 3.56 Å [cuboctahedron]", "O": "2 Ca at 2.38 Å and 4 La at 2.52 Å [OCa₂La₄ octahedron]"}, "lowest_mixture_of_other_formulas": [{"formula": "CaO", "space_group": "Fm-3m", "share_of_atoms": 0.4, "formation_energy_eV_per_atom": -3.219, "structure_is_from": "the Materials Project"}, {"formula": "La5Ga3", "space_group": "P4/ncc", "share_of_atoms": 0.4, "formation_energy_eV_per_atom": -0.557, "structure_is_from": "the Materials Project"}, {"formula": "La3Ga", "space_group": "P2_1/c", "share_of_atoms": 0.2, "formation_energy_eV_per_atom": -0.38, "structure_is_from": "our own calculations"}], "energy_above_that_mixture_meV_per_atom": 74}, "notes_on_the_results": {"notes": ["The formation energy is relative to fcc Ca, double hcp La, α-Ga and O₂ molecules.", "No lower state came from starting with parallel or opposed spins. The relaxation ended with a net 0.09 μB in its cell of 5 atoms, which counts as only a trace, so the final run had no spin."]}, "run_times": {"relaxation_and_ground_state": ["The learned potential PET-MAD, first guess at the structure, which DFT may not use (5 atoms): 11 s on 4 vCPUs (Intel Xeon).", "r²SCAN single point, 12 runs: from 5 s (5 atoms, 250 k-points, light settings) to 17 s (10 atoms, 128 k-points, spin-polarised, light settings) on 4 vCPUs (AMD EPYC), summing to 2.0 min.", "r²SCAN relaxation (5 atoms, 320 k-points, spin-polarised, 4 steps): 26 s on 4 vCPUs (AMD EPYC).", "r²SCAN single point with band energies (5 atoms, 360 k-points, bands at 183 k-points): 11 s on 4 vCPUs (AMD EPYC).", "Together these used 11 vCPU-minutes."]}}